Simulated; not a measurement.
{"formula": "ZrWAl", "space_group": "R-3m", "property": "Bader charges", "method": {"name": "r²SCAN, with Bader's analysis of the density", "program": "our DFT code", "known_error": "In our tests on over 100 crystals, our DFT code's and VASP's mean charges of an element differed by 0.01 e in the median, and by about 0.3 e at most, in perchlorates, where our DFT code's match a calculation with all the electrons."}, "notes": ["Sites are numbered by element in the order of the structure's list, and are given only where an element's atoms differ by 0.05 e or more.", "A Bader charge is not an oxidation state: in a salt it's usually smaller, and in an alloy it also counts how the atoms share the space.", "Our own script averages the atoms' charges, and gives any maximum of the density on a bond between two like atoms of a non-metal or metalloid to those atoms.", "Electrons between the atoms, as in an electride, count as an atom's unless the density has a maximum there.", "The values leave out spin–orbit coupling."], "caution": "The crystal's structure or ground state is in some doubt; see the notes after the results.", "structure": {"cell": {"a": 5.366, "c": 39.468}, "sites": [["Zr", "6c", 0, 0, 0.2348], ["Zr", "6c", 0, 0, 0.3225], ["Zr", "6c", 0, 0, 0.4582], ["W", "3a", 0, 0, 0], ["W", "6c", 0, 0, 0.1118], ["W", "9d", 0.5, 0, 0.5], ["Al", "18h", 0.1663, 0.8337, 0.6112]], "relaxed_in": "r²SCAN", "starting_structure": "a calculated one from the Alexandria database"}, "values": {"mean_charges_e": {"Zr": 1.35, "W": -1.59, "Al": 0.24}, "charges_of_unlike_sites_e": {"Zr1": 1.32, "Zr2": 1.24, "Zr3": 1.49, "W1": -3.48, "W2": -1.99, "W3": -0.69}, "mean_basin_volumes_Å3": {"Zr": 15.6, "W": 24.3, "Al": 14.8}}, "ground_state": {"method": "r²SCAN", "program": "our DFT code", "energy_above_hull_meV_per_atom": 62, "magnetic_order": "ferromagnetic", "kind_of_order_is_decided_in_this_method": false}, "notes_on_the_results": {"notes": ["The remaining notes are on the crystal's structure and ground state.", "The magnetic order is undecided, since the lowest states are too close to rank with confidence. DFT often gives a metal weak moments that the real one lacks, so this one's may not be real."]}, "run_times": {"this_property": ["Our DFT code, r²SCAN single point with Bader charges (18 atoms, 338 k-points, spin-polarised): 76 s on 16 vCPUs (AMD EPYC)."]}}